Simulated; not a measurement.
{"series": "A surface atom hands back one end group and leaves with two (the surface: Si(100)-(2×1), with one F on each dimer atom; the site: 1; the atom's end groups: F₃; the atom's bonds to the solid: 1; the earlier steps: 2 × F₂; the group that moves: F)", "what_changes": "the atom's replaced neighbours", "about": "These values are gathered from the members' own records, and the series may have further members that aren't given here. A pair of members is compared in the methods that have both. The methods disagree on it if two put it in opposite orders, each by more than any stated margin, and it's otherwise too close to tell if one is within that margin. Signs are counted likewise. A percentage is null where the mean size is within the margin. Agreement between methods doesn't show that they're right.", "quantities": [{"quantity": "the barrier from the lowest earlier minimum on the surface to the saddle, in eV", "methods_and_checks": [{"for": ["1 Ge"], "about": "Plane-wave PAW DFT on slabs in the DFT code, with no zero-point terms. A learned potential proposed the structures, r²SCAN+rVV10 converged them, and any other method is a single point on those. Against seven measured activation energies of eliminations from silanes, halodisilanes and germanes in the gas, r²SCAN+rVV10 with zero-point terms was off by 0.18 eV on average (8%), and missed our mark on the changes between like reactions (0.28 eV off, or about 100% of their mean size). On those molecules ωB97M-V (7%) and CCSD(T) (5%) met our marks. Taking SiF₂, SiCl₂, GeCl₂ or GeBr₂ out of a whole dimer on a perfect (100) terrace needed about twice the energy that their measured desorption temperatures imply (2.1 eV or 93% more, for an assumed prefactor of 10¹⁴ per second), which missed our mark, so a real face probably loses them by another route. RPBE has no dispersion term, so can put a state that dispersion binds, as it does a large adsorbed molecule, far too high. The methods' agreement is therefore also counted without it."}, {"for": ["2 Ge", "3 Ge", "none"], "about": "Plane-wave PAW DFT on slabs in the DFT code, with no zero-point terms. A learned potential proposed the structures, r²SCAN+rVV10 converged them, and any other method is a single point on those. Against seven measured activation energies of eliminations from silanes, halodisilanes and germanes in the gas, r²SCAN+rVV10 with zero-point terms was off by 0.18 eV on average (8%), and missed our mark on the changes between like reactions (0.28 eV off, or about 100% of their mean size). On those molecules ωB97M-V (7%) and CCSD(T) (5%) met our marks. Taking SiF₂, SiCl₂, GeCl₂ or GeBr₂ out of a whole dimer on a perfect (100) terrace needed about twice the energy that their measured desorption temperatures imply (2.1 eV or 93% more, for an assumed prefactor of 10¹⁴ per second), which missed our mark, so a real face probably loses them by another route. RPBE has no dispersion term, so can put a state that dispersion binds, as it does a large adsorbed molecule, far too high. The methods' agreement is therefore also counted without it. A value “on a cluster” is a hybrid's on the slab, corrected to the named method on a cluster that is cut from it, and so isn't independent of that hybrid's."}], "members": [{"member": "1 Ge", "note": "Earlier steps left its group in a pit, and the value includes the relief of any strain there.", "r²SCAN+rVV10": 2.32, "HSE06-D3(BJ)": 2.29, "rev-vdW-DF2": 2.04, "RPBE": 1.99, "ωB97M-V": 2.25}, {"member": "2 Ge", "note": "Only a part of the step has a saddle. On its path the group first parts from its back bond, and only then hands over its F. Earlier steps left its group in a pit, and the value includes the relief of any strain there."}, {"member": "3 Ge", "note": "Its own record lists a doubt. Its saddle is very loose, or another motion's. On its path the group first parts from its back bond, and only then hands over its F. Earlier steps left its group in a pit, and the value includes the relief of any strain there.", "r²SCAN+rVV10": 2.95, "HSE06-D3(BJ)": 2.85, "rev-vdW-DF2": 2.42, "RPBE": 2.28, "ωB97M-V on a cluster": 2.62}, {"member": "none", "note": "Earlier steps left its group in a pit, and the value includes the relief of any strain there.", "r²SCAN+rVV10": 2.24, "CCSD(T) on a cluster": 2.47, "HSE06-D3(BJ)": 2.21, "rev-vdW-DF2": 1.98, "RPBE": 1.92, "ωB97M-V": 2.2}], "agreement": {"margin": 0.03, "all methods but RPBE and ωB97M-V on a cluster and CCSD(T) on a cluster": {"on_each_member's_sign": {"agree": 3, "disagree": 0}, "on_each_pair's_order": {"agree": 3, "disagree": 0}}, "all methods": {"on_each_member's_sign": {"agree": 3, "disagree": 0}, "on_each_pair's_order": {"agree": 3, "disagree": 0}}, "HSE06-D3(BJ) against r²SCAN+rVV10": {"on_each_member's_sign": {"agree": 3, "disagree": 0}, "on_each_pair's_order": {"agree": 3, "disagree": 0}, "mean_difference": -0.0533, "mean_absolute_difference_as_percent_of_the_mean_size": 2.1, "mean_absolute_difference_in_changes_between_members_as_percent_of_their_mean_size": 9.9}, "rev-vdW-DF2 against r²SCAN+rVV10": {"on_each_member's_sign": {"agree": 3, "disagree": 0}, "on_each_pair's_order": {"agree": 3, "disagree": 0}, "mean_difference": -0.357, "mean_absolute_difference_as_percent_of_the_mean_size": 14.2, "mean_absolute_difference_in_changes_between_members_as_percent_of_their_mean_size": 38.0}, "ωB97M-V against r²SCAN+rVV10": {"on_each_member's_sign": {"agree": 2, "disagree": 0}, "on_each_pair's_order": {"agree": 1, "disagree": 0}, "mean_difference": -0.055, "mean_absolute_difference_as_percent_of_the_mean_size": 2.4, "mean_absolute_difference_in_changes_between_members_as_percent_of_their_mean_size": 37.5}, "RPBE against r²SCAN+rVV10": {"on_each_member's_sign": {"agree": 3, "disagree": 0}, "on_each_pair's_order": {"agree": 3, "disagree": 0}, "mean_difference": -0.44, "mean_absolute_difference_as_percent_of_the_mean_size": 17.6, "mean_absolute_difference_in_changes_between_members_as_percent_of_their_mean_size": 49.3}}}, {"quantity": "the largest rise on the whole way from the reactants to the products, any desorption included, in eV", "methods_and_checks": [{"for": ["1 Ge"], "about": "Plane-wave PAW DFT on slabs in the DFT code, with no zero-point terms. A learned potential proposed the structures, r²SCAN+rVV10 converged them, and any other method is a single point on those. Against seven measured activation energies of eliminations from silanes, halodisilanes and germanes in the gas, r²SCAN+rVV10 with zero-point terms was off by 0.18 eV on average (8%), and missed our mark on the changes between like reactions (0.28 eV off, or about 100% of their mean size). On those molecules ωB97M-V (7%) and CCSD(T) (5%) met our marks. Taking SiF₂, SiCl₂, GeCl₂ or GeBr₂ out of a whole dimer on a perfect (100) terrace needed about twice the energy that their measured desorption temperatures imply (2.1 eV or 93% more, for an assumed prefactor of 10¹⁴ per second), which missed our mark, so a real face probably loses them by another route. RPBE has no dispersion term, so can put a state that dispersion binds, as it does a large adsorbed molecule, far too high. The methods' agreement is therefore also counted without it."}, {"for": ["2 Ge", "3 Ge", "none"], "about": "Plane-wave PAW DFT on slabs in the DFT code, with no zero-point terms. A learned potential proposed the structures, r²SCAN+rVV10 converged them, and any other method is a single point on those. Against seven measured activation energies of eliminations from silanes, halodisilanes and germanes in the gas, r²SCAN+rVV10 with zero-point terms was off by 0.18 eV on average (8%), and missed our mark on the changes between like reactions (0.28 eV off, or about 100% of their mean size). On those molecules ωB97M-V (7%) and CCSD(T) (5%) met our marks. Taking SiF₂, SiCl₂, GeCl₂ or GeBr₂ out of a whole dimer on a perfect (100) terrace needed about twice the energy that their measured desorption temperatures imply (2.1 eV or 93% more, for an assumed prefactor of 10¹⁴ per second), which missed our mark, so a real face probably loses them by another route. RPBE has no dispersion term, so can put a state that dispersion binds, as it does a large adsorbed molecule, far too high. The methods' agreement is therefore also counted without it. A value “on a cluster” is a hybrid's on the slab, corrected to the named method on a cluster that is cut from it, and so isn't independent of that hybrid's."}], "members": [{"member": "1 Ge", "note": "Earlier steps left its group in a pit, and the value includes the relief of any strain there.", "r²SCAN+rVV10": 2.7, "HSE06-D3(BJ)": 2.59, "rev-vdW-DF2": 2.15, "RPBE": 2.01, "ωB97M-V": 2.34}, {"member": "2 Ge", "note": "Its own record lists a doubt. On its path the group first parts from its back bond, and only then hands over its F. Earlier steps left its group in a pit, and the value includes the relief of any strain there.", "r²SCAN+rVV10": 3.5, "CCSD(T) on a cluster": 3.34, "HSE06-D3(BJ)": 3.39, "rev-vdW-DF2": 2.89, "RPBE": 2.77, "ωB97M-V on a cluster": 3.18}, {"member": "3 Ge", "note": "Its own record lists a doubt. On its path the group first parts from its back bond, and only then hands over its F. Earlier steps left its group in a pit, and the value includes the relief of any strain there.", "r²SCAN+rVV10": 3.48, "HSE06-D3(BJ)": 3.38, "rev-vdW-DF2": 2.88, "RPBE": 2.28, "ωB97M-V on a cluster": 3.18}, {"member": "none", "note": "Earlier steps left its group in a pit, and the value includes the relief of any strain there.", "r²SCAN+rVV10": 2.53, "CCSD(T) on a cluster": 2.47, "HSE06-D3(BJ)": 2.4, "rev-vdW-DF2": 1.99, "RPBE": 1.92, "ωB97M-V": 2.2}], "agreement": {"margin": 0.03, "all methods but RPBE and CCSD(T) on a cluster and ωB97M-V on a cluster": {"on_each_member's_sign": {"agree": 4, "disagree": 0}, "on_each_pair's_order": {"agree": 5, "disagree": 0, "too_close_to_tell": 1}}, "all methods": {"on_each_member's_sign": {"agree": 4, "disagree": 0}, "on_each_pair's_order": {"agree": 5, "disagree": 0, "too_close_to_tell": 1}}, "HSE06-D3(BJ) against r²SCAN+rVV10": {"on_each_member's_sign": {"agree": 4, "disagree": 0}, "on_each_pair's_order": {"agree": 5, "disagree": 0, "too_close_to_tell": 1}, "mean_difference": -0.113, "mean_absolute_difference_as_percent_of_the_mean_size": 3.7, "mean_absolute_difference_in_changes_between_members_as_percent_of_their_mean_size": 2.4}, "rev-vdW-DF2 against r²SCAN+rVV10": {"on_each_member's_sign": {"agree": 4, "disagree": 0}, "on_each_pair's_order": {"agree": 5, "disagree": 0, "too_close_to_tell": 1}, "mean_difference": -0.575, "mean_absolute_difference_as_percent_of_the_mean_size": 18.8, "mean_absolute_difference_in_changes_between_members_as_percent_of_their_mean_size": 7.0}, "ωB97M-V against r²SCAN+rVV10": {"on_each_member's_sign": {"agree": 2, "disagree": 0}, "on_each_pair's_order": {"agree": 1, "disagree": 0}, "mean_difference": -0.345, "mean_absolute_difference_as_percent_of_the_mean_size": 13.2, "mean_absolute_difference_in_changes_between_members_as_percent_of_their_mean_size": 17.6}, "RPBE against r²SCAN+rVV10": {"on_each_member's_sign": {"agree": 4, "disagree": 0}, "on_each_pair's_order": {"agree": 5, "disagree": 0, "too_close_to_tell": 1}, "mean_difference": -0.808, "mean_absolute_difference_as_percent_of_the_mean_size": 26.5, "mean_absolute_difference_in_changes_between_members_as_percent_of_their_mean_size": 49.1}, "CCSD(T) on a cluster against r²SCAN+rVV10": {"on_each_member's_sign": {"agree": 2, "disagree": 0}, "on_each_pair's_order": {"agree": 1, "disagree": 0}, "mean_difference": -0.11, "mean_absolute_difference_as_percent_of_the_mean_size": 3.6, "mean_absolute_difference_in_changes_between_members_as_percent_of_their_mean_size": 10.3}, "ωB97M-V on a cluster against r²SCAN+rVV10": {"on_each_member's_sign": {"agree": 2, "disagree": 0}, "on_each_pair's_order": {"agree": 0, "disagree": 0, "too_close_to_tell": 1}, "mean_difference": -0.31, "mean_absolute_difference_as_percent_of_the_mean_size": 8.9, "mean_absolute_difference_in_changes_between_members_as_percent_of_their_mean_size": null}}}, {"quantity": "the reaction energy, in eV", "methods_and_checks": [{"for": ["1 Ge"], "about": "Plane-wave PAW DFT on slabs in the DFT code, with no zero-point terms. A learned potential proposed the structures, r²SCAN+rVV10 converged them, and any other method is a single point on those. Against seven measured activation energies of eliminations from silanes, halodisilanes and germanes in the gas, r²SCAN+rVV10 with zero-point terms was off by 0.18 eV on average (8%), and missed our mark on the changes between like reactions (0.28 eV off, or about 100% of their mean size). On those molecules ωB97M-V (7%) and CCSD(T) (5%) met our marks. Taking SiF₂, SiCl₂, GeCl₂ or GeBr₂ out of a whole dimer on a perfect (100) terrace needed about twice the energy that their measured desorption temperatures imply (2.1 eV or 93% more, for an assumed prefactor of 10¹⁴ per second), which missed our mark, so a real face probably loses them by another route. RPBE has no dispersion term, so can put a state that dispersion binds, as it does a large adsorbed molecule, far too high. The methods' agreement is therefore also counted without it."}, {"for": ["2 Ge", "3 Ge", "none"], "about": "Plane-wave PAW DFT on slabs in the DFT code, with no zero-point terms. A learned potential proposed the structures, r²SCAN+rVV10 converged them, and any other method is a single point on those. Against seven measured activation energies of eliminations from silanes, halodisilanes and germanes in the gas, r²SCAN+rVV10 with zero-point terms was off by 0.18 eV on average (8%), and missed our mark on the changes between like reactions (0.28 eV off, or about 100% of their mean size). On those molecules ωB97M-V (7%) and CCSD(T) (5%) met our marks. Taking SiF₂, SiCl₂, GeCl₂ or GeBr₂ out of a whole dimer on a perfect (100) terrace needed about twice the energy that their measured desorption temperatures imply (2.1 eV or 93% more, for an assumed prefactor of 10¹⁴ per second), which missed our mark, so a real face probably loses them by another route. RPBE has no dispersion term, so can put a state that dispersion binds, as it does a large adsorbed molecule, far too high. The methods' agreement is therefore also counted without it. A value “on a cluster” is a hybrid's on the slab, corrected to the named method on a cluster that is cut from it, and so isn't independent of that hybrid's."}], "members": [{"member": "1 Ge", "note": "Earlier steps left its group in a pit, and the value includes the relief of any strain there.", "r²SCAN+rVV10": 2.7, "HSE06-D3(BJ)": 2.59, "rev-vdW-DF2": 2.15, "RPBE": 1.41, "ωB97M-V": 2.34}, {"member": "2 Ge", "note": "Its own record lists a doubt. On its path the group first parts from its back bond, and only then hands over its F. Earlier steps left its group in a pit, and the value includes the relief of any strain there.", "r²SCAN+rVV10": 3.5, "CCSD(T) on a cluster": 3.34, "HSE06-D3(BJ)": 3.39, "rev-vdW-DF2": 2.89, "RPBE": 2.09, "ωB97M-V on a cluster": 3.18}, {"member": "3 Ge", "note": "Its own record lists a doubt. On its path the group first parts from its back bond, and only then hands over its F. Earlier steps left its group in a pit, and the value includes the relief of any strain there.", "r²SCAN+rVV10": 3.48, "HSE06-D3(BJ)": 3.38, "rev-vdW-DF2": 2.88, "RPBE": 2.09, "ωB97M-V on a cluster": 3.18}, {"member": "none", "note": "Earlier steps left its group in a pit, and the value includes the relief of any strain there.", "r²SCAN+rVV10": 2.53, "CCSD(T) on a cluster": 2.35, "HSE06-D3(BJ)": 2.4, "rev-vdW-DF2": 1.99, "RPBE": 1.24, "ωB97M-V": 2.17}], "agreement": {"margin": 0.03, "all methods but RPBE and CCSD(T) on a cluster and ωB97M-V on a cluster": {"on_each_member's_sign": {"agree": 4, "disagree": 0}, "on_each_pair's_order": {"agree": 5, "disagree": 0, "too_close_to_tell": 1}}, "all methods": {"on_each_member's_sign": {"agree": 4, "disagree": 0}, "on_each_pair's_order": {"agree": 5, "disagree": 0, "too_close_to_tell": 1}}, "HSE06-D3(BJ) against r²SCAN+rVV10": {"on_each_member's_sign": {"agree": 4, "disagree": 0}, "on_each_pair's_order": {"agree": 5, "disagree": 0, "too_close_to_tell": 1}, "mean_difference": -0.113, "mean_absolute_difference_as_percent_of_the_mean_size": 3.7, "mean_absolute_difference_in_changes_between_members_as_percent_of_their_mean_size": 2.4}, "rev-vdW-DF2 against r²SCAN+rVV10": {"on_each_member's_sign": {"agree": 4, "disagree": 0}, "on_each_pair's_order": {"agree": 5, "disagree": 0, "too_close_to_tell": 1}, "mean_difference": -0.575, "mean_absolute_difference_as_percent_of_the_mean_size": 18.8, "mean_absolute_difference_in_changes_between_members_as_percent_of_their_mean_size": 7.0}, "ωB97M-V against r²SCAN+rVV10": {"on_each_member's_sign": {"agree": 2, "disagree": 0}, "on_each_pair's_order": {"agree": 1, "disagree": 0}, "mean_difference": -0.36, "mean_absolute_difference_as_percent_of_the_mean_size": 13.8, "mean_absolute_difference_in_changes_between_members_as_percent_of_their_mean_size": 0.0}, "RPBE against r²SCAN+rVV10": {"on_each_member's_sign": {"agree": 4, "disagree": 0}, "on_each_pair's_order": {"agree": 5, "disagree": 0, "too_close_to_tell": 1}, "mean_difference": -1.35, "mean_absolute_difference_as_percent_of_the_mean_size": 44.1, "mean_absolute_difference_in_changes_between_members_as_percent_of_their_mean_size": 12.5}, "CCSD(T) on a cluster against r²SCAN+rVV10": {"on_each_member's_sign": {"agree": 2, "disagree": 0}, "on_each_pair's_order": {"agree": 1, "disagree": 0}, "mean_difference": -0.17, "mean_absolute_difference_as_percent_of_the_mean_size": 5.6, "mean_absolute_difference_in_changes_between_members_as_percent_of_their_mean_size": 2.1}, "ωB97M-V on a cluster against r²SCAN+rVV10": {"on_each_member's_sign": {"agree": 2, "disagree": 0}, "on_each_pair's_order": {"agree": 0, "disagree": 0, "too_close_to_tell": 1}, "mean_difference": -0.31, "mean_absolute_difference_as_percent_of_the_mean_size": 8.9, "mean_absolute_difference_in_changes_between_members_as_percent_of_their_mean_size": null}}}]}